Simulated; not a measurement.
{"formula": "C18H20N8NiO2", "space_group": "P-1", "property": "spin–orbit splittings at the band edges", "method": {"name": "r²SCAN with spin–orbit coupling", "program": "dft", "known_error": "In our tests on 11 semiconductors with no atom heavier than tellurium, r²SCAN's split-off energies were typically 5% under the measured ones (in Carrier and Wei, arXiv:cond-mat/0403409), while its gaps are usually too narrow, and its spin splittings have had only one test against measurement (Sakano et al., arXiv:1205.3005)."}, "notes": ["The bands, and so the gap, were made self-consistent with spin–orbit coupling, with no atom moved.", "The crystal has an inversion, which with time reversal keeps every level twofold, so no band's spins are split.", "Coordinates of k are in the reciprocal axes of the conventional cell.", "The remaining notes are on the crystal's structure and ground state.", "In a crystal of molecules, the gap in r²SCAN+rVV10 was typically 35 to 45% narrower than by G₀W₀ in our tests."], "structure": {"cell": {"a": 4.464, "b": 10.247, "c": 10.603, "alpha": 110.41, "beta": 100.82, "gamma": 89.9}, "sites": [["Ni", "1a", 0, 0, 0], ["C", "2i", 0.0978, 0.1691, 0.1394], ["C", "2i", 0.1612, 0.6435, 0.4628], ["C", "2i", 0.1493, 0.8574, 0.4055], ["C", "2i", 0.2349, 0.0505, 0.897], ["C", "2i", 0.2617, 0.7983, 0.5171], ["C", "2i", 0.2992, 0.6435, 0.2503], ["C", "2i", 0.3213, 0.6134, 0.0106], ["C", "2i", 0.4031, 0.5686, 0.122], ["C", "2i", 0.4186, 0.5454, 0.8893], ["O", "2i", 0.4148, 0.1815, 0.452], ["N", "2i", 0.16, 0.2751, 0.2309], ["N", "2i", 0.2454, 0.5748, 0.3298], ["N", "2i", 0.2626, 0.7778, 0.2827], ["N", "2i", 0.3884, 0.0787, 0.8316], ["H", "2i", 0.0861, 0.3693, 0.5462], ["H", "2i", 0.1002, 0.1481, 0.6179], ["H", "2i", 0.1654, 0.8521, 0.6075], ["H", "2i", 0.1769, 0.6995, 0.0177], ["H", "2i", 0.2351, 0.9656, 0.4358], ["H", "2i", 0.2335, 0.4675, 0.2914], ["H", "2i", 0.2741, 0.5944, 0.5339], ["H", "2i", 0.3617, 0.8315, 0.2329], ["H", "2i", 0.3389, 0.2037, 0.37], ["H", "2i", 0.3515, 0.5811, 0.8039]], "relaxed_in": "r²SCAN+rVV10", "starting_structure": "a measured one from the Crystallography Open Database"}, "values": {"r²SCAN_gap_without_the_coupling_eV": 2.02, "r²SCAN_gap_with_the_coupling_eV": 2.01, "valence_top_at": "zone-boundary point k = (0.5, 0, −0.5)", "conduction_bottom_at": "Γ", "valence_spin_splitting_meV": 0, "valence_spin_splitting_coefficient_α_eV_Å": 0, "conduction_spin_splitting_meV": 0, "conduction_spin_splitting_coefficient_α_eV_Å": 0}, "ground_state": {"method": "r²SCAN+rVV10", "program": "dft", "energy_above_hull_meV_per_atom": 203, "magnetic_order": "none"}, "notes_on_the_results": {"notes": ["Without the coupling, neither edge is a threefold level that lies clear of the other bands, so no split-off energy is given.", "The remaining notes are on the crystal's structure and ground state.", "Its volume ends 5% smaller than in the measured structure from which it began. The calculation leaves out thermal and zero-point expansion."]}, "run_times": {"this_property": ["r²SCAN single point, 2 runs (49 atoms): 6 s (24 k-points) and 14 s (112 k-points) on 16 vCPUs (AMD EPYC).", "r²SCAN single point with band energies, 2 runs (49 atoms, 24 k-points): 9 s (bands at 31 k-points) and 14 s (bands at 69 k-points) on 16 vCPUs (AMD EPYC).", "r²SCAN+SOC single point with band energies (49 atoms, 24 k-points, with a search for the band edges over many further k-points): 27 s on 16 vCPUs (Intel Xeon).", "Together these used 19 vCPU-minutes."]}}